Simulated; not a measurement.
{"material": "CaSi on AlGaN₂(000-1)", "family": "contacts to nitride semiconductors", "design": {"semiconductor": "AlGaN2", "face": "(000-1)", "contact": "CaSi"}, "name": "CaSi on AlGaN₂(000-1)", "semiconductor": "AlGaN2", "semiconductor_face": "(000-1)", "contact": "CaSi", "contact_structure": "CrB type", "contact_space_group": "Cmcm", "spin": "none, so any magnetic order is left out", "terminating_element": null, "segregated_element": null, "method": "Periodic cells of alternating semiconductor and contact, each with two interfaces and its own orientation of the contact, which takes the strain. The learned potential PET-MAD chose each cell's endings and arrangement. Our DFT code then relaxed all but the semiconductor's middle in r²SCAN (PAW, 480 eV). A barrier joins r²SCAN's Fermi level to the bulk's HSE06 band edges through the electrostatic potential in that middle, with spin–orbit coupling in the valence edge. It is the named face's, and the interface energy is the mean of that face's and the opposite one's. The interface energy is against the bulk semiconductor and the strained contact, whose strain energy is the learned potential's, at the chemical potentials given, which are in the middle of any range that is left free, and against the pure element for any added atoms. That with no reservoir has each cell at the potentials that favour it least, of those that the two crystals allow with the difference between the two mixed elements held as given. A relaxation has settled once its forces are under 0.12 eV/Å and the next step promises under 0.03 eV, or once they are under 0.35 eV/Å and two steps have gained under 0.03 eV.", "check_against_measurements": {"summary": "This method failed its comparison with measurements on such contacts. Against published electron barriers of 13 contacts on GaN and AlN, it was 1.16 eV off (root mean square), though studies of n-type and p-type layers differ by more than that among themselves. Within one study, the difference between two contacts was 1.00 eV off, which is worse than the 0.42 eV of predicting none. AlGaN₂, BN, most compounds and interface energies are unchecked. That comparison came before the search was made to favour stoichiometric faces, and a rerun of most of its cases was still worse than predicting none. The calculated gaps of GaN and AlN are 3.15 and 5.61 eV, against a measured 3.43 (Liu et al., MRS Proceedings) and 6.02 (Physical Review B 82, 075208, 2010). So these values are this method's, and aren't known to be a real contact's.", "properties": {}}, "notes": ["across this face the ordered alloy is a stack of pure planes, and each face is tried with only three of its four endings, so which parent compound's layer the contact meets, and a surplus of up to a plane, needn't be a preference", "on this polar face the barrier is rough, as the potential's slope in the semiconductor's middle is followed in a straight line to the face", "every interface is clean and at 0 K; the search lets the outer 3 to 4 Å of each crystal mix, which for a reactive metal can take up most or all of the contact, as that may be only 11 Å thick", "the search is short and can miss the lowest arrangement, and the barriers have no image lowering or band bending", "the k-mesh is shifted to leave out the zone's centre, so states at a band's very edge aren't sampled; a negative barrier means that the Fermi level lies in the band, and its size is rough", "VASP supplied the band edges' small steps from the k-mesh to the true extrema, and the spin–orbit shift", "the two mixed elements' chemical potentials differ as the energies of formation of AlN and GaN do, or as nearly as the contact allows", "in choosing the cells, any more or less N than a stoichiometric face has was priced at whichever end of the semiconductor's range of chemical potentials favours it least", "AlGaN₂ is an ordered crystal, which stands for the alloy with equal parts", "the search could add or remove outer atoms, so the element that meets the contact needn't be the one that usually ends this face"], "electron_barrier_eV": 2.12, "hole_barrier_eV": 2.07, "hse06_band_gap_eV": 4.18, "interface_energy_J_per_m2": 0.85, "interface_energy_with_no_reservoir_J_per_m2": 1.39, "values_are": "means over the cells", "cells_without_a_result": 0, "barrier_standard_error_eV": 0.4, "barrier_standard_error_is": "from these cells' scatter", "chemical_potentials_against_the_elements_eV": {"Al": -2.6, "Ga": -0.65, "N": -0.65, "Ca": -0.61, "Si": -0.61}, "cells": [{"contact_face": "(111)", "contact_strains_percent": [5.7, -2.4], "area_angstrom2": 68.5, "formula": "Al32Ca21Ga32N67Si18", "electron_barrier_eV": 2.38, "hole_barrier_eV": 1.81, "interface_energy_J_per_m2": 0.91, "rough_electron_barrier_at_the_opposite_face_eV": 0.64, "k_mesh": [4, 4, 1], "largest_force_eV_per_angstrom": 0.068, "relaxation_settled": true, "thickest_mixed_layer_angstrom": 1.1, "contact_atoms": 39, "contact_atoms_over_3.6_angstrom_from_the_semiconductors": 22, "structure_from_the_learned_potential": {"lattice_angstrom": [[-3.145, 5.448, 0.0], [-7.864, -8.172, 0.0], [1.966, 3.598, 35.419]], "species": ["Ca", "Ca", "Si", "Si", "Si", "Si", "N", "Ca", "Ca", "Ca", "Si", "Si", "Ca", "N", "N", "Ga", "Ga", "Ga", "Ga", "N", "N", "N", "N", "N", "Ga", "N", "Ga", "Ga", "N", "N", "Ga", "Al", "Al", "Al", "Al", "Al", "Al", "Al", "Al", "N", "N", "N", "N", "N", "N", "N", "N", "Ga", "Ga", "Ga", "Ga", "Ga", "Ga", "Ga", "Ga", "N", "N", "N", "N", "N", "N", "N", "N", "Al", "Al", "Al", "Al", "Al", "Al", "Al", "Al", "N", "N", "N", "N", "N", "N", "N", "N", "Ga", "Ga", "Ga", "Ga", "Ga", "Ga", "Ga", "Ga", "N", "N", "N", "N", "N", "N", "N", "N", "Al", "Al", "Al", "Al", "Al", "Al", "Al", "Al", "N", "N", "N", "N", "N", "N", "N", "N", "Ga", "Ga", "Ga", "Ga", "Ga", "Ga", "Ga", "Ga", "N", "N", "N", "N", "N", "N", "N", "N", "Al", "Al", "Al", "Al", "Al", "Al", "Al", "Al", "N", "N", "N", "N", "N", "N", "N", "N", "Ca", "Ca", "Ca", "Ca", "Ca", "Si", "Si", "Si", "Si", "Ca", "Ca", "Ca", "Ca", "Si", "Si", "Si", "Si", "Ca", "Ca", "Ca", "Ca", "Si", "Si", "Si", "Si", "Ca", "Ca"], "cartesian_positions_angstrom": [[-4.614, -2.603, -13.407], [-8.435, -6.795, -13.499], [-2.816, 3.676, -13.337], [-6.759, -0.072, -13.362], [-6.927, -1.708, -11.599], [-3.172, 2.368, -11.279], [-7.852, -7.093, -11.339], [-6.257, -5.209, -11.226], [-1.914, -0.691, -11.104], [-9.437, -3.244, -10.882], [-8.838, -6.21, -10.289], [-5.159, -2.477, -10.119], [-5.908, 1.137, -10.58], [-3.46, -2.051, -9.975], [-8.069, -4.746, -9.828], [-1.56, 0.942, -8.118], [-3.194, -1.846, -8.051], [-6.234, -1.862, -8.047], [-7.917, -4.561, -7.975], [-6.343, -0.006, -7.391], [-0.018, -0.041, -7.316], [-4.729, 2.757, -7.331], [-7.823, -2.728, -7.318], [-3.084, -0.038, -7.328], [-4.785, -4.454, -8.05], [-6.298, -5.401, -7.284], [-3.138, 3.588, -8.031], [-9.433, -1.803, -7.517], [-4.684, -2.725, -7.188], [-9.479, -5.453, -7.247], [-4.695, 0.889, -7.478], [-7.826, -2.743, -5.373], [-6.342, -0.024, -5.398], [-4.72, 2.764, -5.376], [-6.293, -5.408, -5.355], [-4.702, -2.72, -5.347], [-3.092, -0.026, -5.383], [-9.449, -5.453, -5.378], [-0.026, -0.025, -5.372], [-9.435, -1.818, -4.897], [-4.718, -4.542, -4.806], [-3.131, -1.811, -4.804], [-7.872, -4.541, -4.819], [-6.289, -1.813, -4.818], [-4.721, 0.898, -4.944], [-3.153, 3.628, -4.812], [-1.565, 0.904, -4.815], [-9.436, -1.816, -2.846], [-4.718, -4.54, -2.846], [-3.145, -1.816, -2.846], [-7.864, -4.54, -2.846], [-6.291, -1.816, -2.846], [-4.718, 0.908, -2.846], [-3.145, 3.632, -2.846], [-1.573, 0.908, -2.846], [-7.864, -2.724, -2.178], [-6.291, 0.0, -2.178], [-4.718, 2.724, -2.178], [-6.291, -5.448, -2.178], [-4.718, -2.724, -2.178], [-3.145, 0.0, -2.178], [-9.436, -5.448, -2.178], [0.0, 0.0, -2.178], [-7.864, -2.724, -0.286], [-6.291, 0.0, -0.286], [-4.718, 2.724, -0.286], [-6.291, -5.448, -0.286], [-4.718, -2.724, -0.286], [-3.145, 0.0, -0.286], [-9.436, -5.448, -0.286], [0.0, 0.0, -0.286], [-9.436, -1.816, 0.286], [-4.718, -4.54, 0.286], [-3.145, -1.816, 0.286], [-7.864, -4.54, 0.286], [-6.291, -1.816, 0.286], [-4.718, 0.908, 0.286], [-3.145, 3.632, 0.286], [-1.573, 0.908, 0.286], [-9.436, -1.816, 2.252], [-4.718, -4.54, 2.252], [-3.145, -1.816, 2.252], [-7.864, -4.54, 2.252], [-6.291, -1.816, 2.252], [-4.718, 0.908, 2.252], [-3.145, 3.632, 2.252], [-1.573, 0.908, 2.252], [-7.864, -2.724, 2.919], [-6.291, 0.0, 2.919], [-4.718, 2.724, 2.919], [-6.291, -5.448, 2.919], [-4.718, -2.724, 2.919], [-3.145, 0.0, 2.919], [-9.436, -5.448, 2.919], [0.0, 0.0, 2.919], [-7.859, -2.724, 4.817], [-6.291, 0.001, 4.812], [-4.715, 2.726, 4.812], [-6.289, -5.445, 4.809], [-4.717, -2.724, 4.814], [-3.145, -0.002, 4.818], [-9.435, -5.449, 4.811], [-0.003, 0.0, 4.812], [-9.436, -1.811, 5.373], [-4.718, -4.541, 5.404], [-3.147, -1.824, 5.39], [-7.86, -4.544, 5.388], [-6.286, -1.811, 5.397], [-4.724, 0.909, 5.383], [-3.142, 3.632, 5.386], [-1.575, 0.909, 5.386], [-9.441, -1.809, 7.32], [-4.726, 0.921, 7.336], [-4.718, -4.538, 7.367], [-3.128, 3.633, 7.35], [-7.868, -4.551, 7.348], [-3.145, -1.838, 7.351], [-6.284, -1.807, 7.36], [-1.58, 0.92, 7.35], [-7.873, -2.72, 7.96], [-3.167, -0.012, 7.959], [-7.858, -8.16, 7.985], [-4.702, 2.727, 8.012], [-6.283, -5.454, 8.037], [-9.43, -5.445, 8.031], [-6.288, 0.014, 8.056], [-4.728, -2.733, 8.054], [-7.9, -2.75, 9.818], [-3.16, -0.043, 9.822], [-0.047, 0.032, 9.865], [-6.346, -5.486, 9.912], [-4.643, 2.765, 9.909], [-6.214, 0.016, 9.943], [-4.736, -2.673, 9.951], [-9.418, -5.462, 9.968], [-1.62, 0.874, 10.44], [-7.845, -4.5, 10.51], [-3.12, -1.832, 10.507], [-6.368, -1.83, 10.522], [-3.108, 3.683, 10.525], [-9.415, -1.839, 10.584], [-4.677, 0.947, 10.598], [-4.711, -4.535, 10.727], [-7.763, -0.947, 12.162], [-6.456, -3.803, 12.326], [-6.138, 2.138, 12.331], [-2.774, 0.625, 12.434], [-10.108, -3.471, 12.4], [-8.507, -5.804, 13.748], [-4.983, -1.511, 13.785], [-4.729, -3.361, 15.25], [-0.765, 0.669, 15.358], [-2.991, 3.187, 15.64], [-7.076, -0.76, 15.678], [-3.499, -0.542, 16.152], [-7.397, -4.612, 16.18], [-9.614, -2.288, 16.478], [-5.692, 1.905, 16.43], [-9.787, -3.94, 18.277], [-5.872, 0.214, 18.224], [-4.928, -2.845, 18.378], [-0.984, 1.209, 18.438], [-4.617, 2.97, 19.053], [-8.542, -1.194, 19.103], [-7.569, -4.258, 19.263], [-3.662, -0.052, 19.267], [-7.812, -5.857, 21.139], [-3.878, -1.734, 21.031], [-6.055, 0.675, 21.23], [-9.99, -3.484, 21.339]]}, "structure_relaxed_in_r2scan": {"lattice_angstrom": [[-3.145, 5.448, 0.0], [-7.864, -8.172, 0.0], [2.025, 3.548, 35.351]], "species": ["Ca", "Ca", "Si", "Si", "Si", "Si", "N", "Ca", "Ca", "Ca", "Si", "Si", "Ca", "N", "N", "Ga", "Ga", "Ga", "Ga", "N", "N", "N", "N", "N", "Ga", "N", "Ga", "Ga", "N", "N", "Ga", "Al", "Al", "Al", "Al", "Al", "Al", "Al", "Al", "N", "N", "N", "N", "N", "N", "N", "N", "Ga", "Ga", "Ga", "Ga", "Ga", "Ga", "Ga", "Ga", "N", "N", "N", "N", "N", "N", "N", "N", "Al", "Al", "Al", "Al", "Al", "Al", "Al", "Al", "N", "N", "N", "N", "N", "N", "N", "N", "Ga", "Ga", "Ga", "Ga", "Ga", "Ga", "Ga", "Ga", "N", "N", "N", "N", "N", "N", "N", "N", "Al", "Al", "Al", "Al", "Al", "Al", "Al", "Al", "N", "N", "N", "N", "N", "N", "N", "N", "Ga", "Ga", "Ga", "Ga", "Ga", "Ga", "Ga", "Ga", "N", "N", "N", "N", "N", "N", "N", "N", "Al", "Al", "Al", "Al", "Al", "Al", "Al", "Al", "N", "N", "N", "N", "N", "N", "N", "N", "Ca", "Ca", "Ca", "Ca", "Ca", "Si", "Si", "Si", "Si", "Ca", "Ca", "Ca", "Ca", "Si", "Si", "Si", "Si", "Ca", "Ca", "Ca", "Ca", "Si", "Si", "Si", "Si", "Ca", "Ca"], "cartesian_positions_angstrom": [[-4.659, -2.552, -13.436], [-8.478, -6.735, -13.453], [-2.856, 3.702, -13.39], [-6.863, 0.01, -13.333], [-6.913, -1.566, -11.558], [-3.124, 2.298, -11.467], [-7.797, -7.08, -11.31], [-6.232, -5.166, -11.158], [-1.847, -0.708, -11.056], [-9.428, -3.256, -10.879], [-8.851, -6.205, -10.305], [-5.15, -2.353, -10.176], [-5.921, 1.218, -10.591], [-3.457, -1.979, -9.969], [-8.08, -4.757, -9.815], [-1.574, 0.972, -8.093], [-3.189, -1.86, -8.037], [-6.217, -1.896, -8.047], [-7.937, -4.563, -7.961], [-6.308, -0.052, -7.346], [-0.031, 0.018, -7.292], [-4.731, 2.75, -7.313], [-7.833, -2.723, -7.308], [-3.088, -0.04, -7.312], [-4.764, -4.535, -8.158], [-6.306, -5.394, -7.263], [-3.168, 3.649, -8.178], [-9.438, -1.787, -7.57], [-4.676, -2.781, -7.217], [-9.517, -5.424, -7.25], [-4.694, 0.891, -7.477], [-7.837, -2.738, -5.379], [-6.332, -0.033, -5.398], [-4.717, 2.764, -5.387], [-6.295, -5.411, -5.363], [-4.702, -2.74, -5.38], [-3.1, -0.025, -5.381], [-9.465, -5.442, -5.398], [-0.026, -0.006, -5.383], [-9.433, -1.814, -4.851], [-4.715, -4.551, -4.793], [-3.139, -1.816, -4.798], [-7.877, -4.538, -4.807], [-6.284, -1.828, -4.807], [-4.719, 0.902, -4.892], [-3.16, 3.643, -4.797], [-1.576, 0.914, -4.801], [-9.436, -1.816, -2.846], [-4.718, -4.54, -2.846], [-3.145, -1.816, -2.846], [-7.864, -4.54, -2.846], [-6.291, -1.816, -2.846], [-4.718, 0.908, -2.846], [-3.145, 3.632, -2.846], [-1.573, 0.908, -2.846], [-7.864, -2.724, -2.178], [-6.291, 0.0, -2.178], [-4.718, 2.724, -2.178], [-6.291, -5.448, -2.178], [-4.718, -2.724, -2.178], [-3.145, 0.0, -2.178], [-9.436, -5.448, -2.178], [0.0, 0.0, -2.178], [-7.864, -2.724, -0.286], [-6.291, 0.0, -0.286], [-4.718, 2.724, -0.286], [-6.291, -5.448, -0.286], [-4.718, -2.724, -0.286], [-3.145, 0.0, -0.286], [-9.436, -5.448, -0.286], [0.0, 0.0, -0.286], [-9.436, -1.816, 0.286], [-4.718, -4.54, 0.286], [-3.145, -1.816, 0.286], [-7.864, -4.54, 0.286], [-6.291, -1.816, 0.286], [-4.718, 0.908, 0.286], [-3.145, 3.632, 0.286], [-1.573, 0.908, 0.286], [-9.436, -1.816, 2.252], [-4.718, -4.54, 2.252], [-3.145, -1.816, 2.252], [-7.864, -4.54, 2.252], [-6.291, -1.816, 2.252], [-4.718, 0.908, 2.252], [-3.145, 3.632, 2.252], [-1.573, 0.908, 2.252], [-7.864, -2.724, 2.919], [-6.291, 0.0, 2.919], [-4.718, 2.724, 2.919], [-6.291, -5.448, 2.919], [-4.718, -2.724, 2.919], [-3.145, 0.0, 2.919], [-9.436, -5.448, 2.919], [0.0, 0.0, 2.919], [-7.86, -2.725, 4.824], [-6.292, -0.0, 4.819], [-4.716, 2.725, 4.819], [-6.291, -5.446, 4.815], [-4.718, -2.725, 4.821], [-3.147, -0.003, 4.825], [-9.437, -5.449, 4.818], [-0.004, -0.001, 4.818], [-9.438, -1.812, 5.368], [-4.719, -4.541, 5.398], [-3.148, -1.825, 5.385], [-7.861, -4.545, 5.384], [-6.286, -1.813, 5.394], [-4.725, 0.908, 5.378], [-3.143, 3.632, 5.382], [-1.576, 0.908, 5.38], [-9.441, -1.811, 7.324], [-4.726, 0.92, 7.342], [-4.717, -4.539, 7.371], [-3.127, 3.632, 7.359], [-7.87, -4.555, 7.356], [-3.144, -1.841, 7.358], [-6.284, -1.81, 7.37], [-1.581, 0.919, 7.356], [-7.873, -2.723, 7.949], [-3.166, -0.014, 7.949], [-7.86, -8.16, 7.976], [-4.701, 2.726, 8.004], [-6.281, -5.455, 8.023], [-9.431, -5.449, 8.027], [-6.288, 0.012, 8.042], [-4.724, -2.734, 8.047], [-7.903, -2.757, 9.822], [-3.162, -0.044, 9.82], [-0.05, 0.03, 9.868], [-6.347, -5.488, 9.912], [-4.648, 2.761, 9.918], [-6.219, 0.012, 9.942], [-4.73, -2.68, 9.964], [-9.425, -5.466, 9.984], [-1.622, 0.868, 10.44], [-7.848, -4.507, 10.492], [-3.119, -1.831, 10.502], [-6.368, -1.838, 10.498], [-3.113, 3.684, 10.515], [-9.421, -1.843, 10.564], [-4.68, 0.938, 10.577], [-4.714, -4.543, 10.703], [-7.751, -0.956, 12.163], [-6.445, -3.813, 12.337], [-6.128, 2.144, 12.384], [-2.808, 0.556, 12.441], [-10.141, -3.46, 12.416], [-8.551, -5.793, 13.665], [-5.003, -1.507, 13.718], [-4.746, -3.347, 15.222], [-0.801, 0.694, 15.295], [-3.02, 3.159, 15.569], [-7.059, -0.763, 15.624], [-3.512, -0.539, 16.101], [-7.372, -4.63, 16.089], [-9.633, -2.305, 16.357], [-5.706, 1.93, 16.356], [-9.79, -3.934, 18.189], [-5.881, 0.236, 18.153], [-4.95, -2.836, 18.324], [-1.015, 1.21, 18.372], [-4.637, 2.995, 18.972], [-8.537, -1.183, 18.978], [-7.581, -4.257, 19.196], [-3.685, -0.039, 19.203], [-7.78, -5.854, 21.065], [-3.906, -1.704, 20.973], [-6.05, 0.704, 21.166], [-9.983, -3.516, 21.239]]}}, {"contact_face": "(001)", "contact_strains_percent": [0.7, -6.7], "area_angstrom2": 68.5, "formula": "Al31Ca26Ga32N68Si22", "electron_barrier_eV": 1.33, "hole_barrier_eV": 2.85, "interface_energy_J_per_m2": 0.75, "rough_electron_barrier_at_the_opposite_face_eV": 1.31, "depth_of_the_deepest_atom_whose_bonding_differs_from_the_bulks_angstrom": 5.3, "k_mesh": [6, 2, 1], "largest_force_eV_per_angstrom": 0.14, "relaxation_settled": true, "thickest_mixed_layer_angstrom": 0.6, "contact_atoms": 48, "contact_atoms_over_3.6_angstrom_from_the_semiconductors": 31, "structure_from_the_learned_potential": {"lattice_angstrom": [[4.718, 2.724, 0.0], [-6.291, 10.896, 0.0], [-0.474, -4.704, 37.457]], "species": ["Si", "Ca", "Si", "Si", "Ca", "Ca", "Si", "Si", "N", "Si", "Ca", "N", "Ca", "N", "N", "Ca", "Ca", "Ga", "Ga", "N", "Ga", "N", "N", "N", "N", "Ga", "N", "N", "N", "Ga", "Ga", "Ga", "Ga", "Al", "Al", "Al", "Al", "Al", "Al", "Al", "Al", "N", "N", "N", "N", "N", "N", "N", "N", "Ga", "Ga", "Ga", "Ga", "Ga", "Ga", "Ga", "Ga", "N", "N", "N", "N", "N", "N", "N", "N", "Al", "Al", "Al", "Al", "Al", "Al", "Al", "Al", "N", "N", "N", "N", "N", "N", "N", "N", "Ga", "Ga", "Ga", "Ga", "Ga", "Ga", "Ga", "Ga", "N", "N", "N", "N", "N", "N", "N", "N", "Al", "Al", "Al", "Al", "Al", "Al", "Al", "Al", "N", "N", "N", "N", "N", "N", "N", "N", "Ga", "Ga", "Ga", "Ga", "Ga", "Ga", "Ga", "Ga", "N", "N", "N", "N", "N", "N", "N", "N", "Al", "Al", "Al", "Al", "Al", "Si", "Al", "Al", "N", "N", "N", "N", "N", "N", "N", "N", "Ca", "Ca", "Ca", "Ca", "Si", "Si", "Si", "Ca", "Ca", "Ca", "Si", "Si", "Si", "Ca", "Ca", "Ca", "Si", "Si", "Si", "Ca", "Ca", "Ca", "Si", "Si", "Si", "Ca", "Ca", "Ca", "Si", "Si", "Si", "Ca", "Ca", "Ca"], "cartesian_positions_angstrom": [[1.644, 9.579, -12.948], [-0.096, 7.328, -13.269], [0.456, 4.352, -12.734], [-2.055, 12.345, -12.731], [3.507, 4.602, -12.586], [-3.785, 9.763, -12.399], [-1.662, 5.157, -11.838], [5.025, 2.574, -10.429], [-1.523, 6.118, -10.203], [-2.928, 7.187, -10.463], [2.074, 2.282, -10.888], [-2.957, 8.859, -10.134], [-1.209, 10.352, -10.631], [3.882, 3.923, -10.242], [0.43, 9.057, -9.897], [0.662, 6.864, -10.45], [-0.652, 3.572, -9.649], [3.274, 3.675, -8.313], [-3.096, 9.035, -8.165], [1.586, 2.725, -8.729], [0.098, 9.044, -7.995], [-3.121, 10.899, -7.463], [0.079, 5.312, -7.278], [-1.399, 2.647, -7.319], [-1.513, 8.113, -7.401], [-4.697, 11.693, -8.258], [1.631, 8.119, -7.254], [4.724, 2.794, -7.341], [-4.699, 8.187, -7.403], [-1.545, 11.901, -8.061], [-1.504, 6.234, -7.894], [0.538, 3.35, -7.204], [1.676, 6.265, -7.945], [0.011, 10.906, -5.458], [-3.129, 10.891, -5.477], [1.583, 8.165, -5.368], [-1.563, 8.176, -5.445], [3.138, 5.407, -5.386], [-0.006, 5.459, -5.346], [0.01, 0.011, -5.431], [1.57, 2.722, -5.186], [-1.57, 11.807, -4.881], [-4.697, 11.776, -4.827], [0.001, 9.088, -4.853], [-3.135, 9.086, -4.88], [1.579, 6.337, -4.825], [-1.57, 6.373, -4.83], [3.17, 3.616, -4.791], [-0.066, 3.653, -4.733], [-1.573, 11.804, -2.846], [-4.718, 11.804, -2.846], [0.0, 9.08, -2.846], [-3.145, 9.08, -2.846], [1.573, 6.356, -2.846], [-1.573, 6.356, -2.846], [3.145, 3.632, -2.846], [0.0, 3.632, -2.846], [0.0, 10.896, -2.178], [-3.145, 10.896, -2.178], [1.573, 8.172, -2.178], [-1.573, 8.172, -2.178], [3.145, 5.448, -2.178], [0.0, 5.448, -2.178], [0.0, 0.0, -2.178], [1.573, 2.724, -2.178], [0.0, 10.896, -0.286], [-3.145, 10.896, -0.286], [1.573, 8.172, -0.286], [-1.573, 8.172, -0.286], [3.145, 5.448, -0.286], [0.0, 5.448, -0.286], [0.0, 0.0, -0.286], [1.573, 2.724, -0.286], [-1.573, 11.804, 0.286], [-4.718, 11.804, 0.286], [0.0, 9.08, 0.286], [-3.145, 9.08, 0.286], [1.573, 6.356, 0.286], [-1.573, 6.356, 0.286], [3.145, 3.632, 0.286], [0.0, 3.632, 0.286], [-1.573, 11.804, 2.252], [-4.718, 11.804, 2.252], [0.0, 9.08, 2.252], [-3.145, 9.08, 2.252], [1.573, 6.356, 2.252], [-1.573, 6.356, 2.252], [3.145, 3.632, 2.252], [0.0, 3.632, 2.252], [0.0, 10.896, 2.919], [-3.145, 10.896, 2.919], [1.573, 8.172, 2.919], [-1.573, 8.172, 2.919], [3.145, 5.448, 2.919], [0.0, 5.448, 2.919], [0.0, 0.0, 2.919], [1.573, 2.724, 2.919], [0.001, 10.896, 4.803], [-3.146, 10.898, 4.817], [1.576, 8.174, 4.808], [-1.568, 8.174, 4.805], [3.146, 5.444, 4.82], [0.003, 5.446, 4.809], [-0.004, 0.0, 4.808], [1.572, 2.722, 4.803], [-1.569, 11.807, 5.382], [-4.729, 11.812, 5.398], [0.003, 9.082, 5.389], [-3.145, 9.074, 5.384], [1.57, 6.357, 5.382], [-1.567, 6.359, 5.386], [3.136, 3.62, 5.404], [0.01, 3.626, 5.404], [-1.553, 6.37, 7.337], [0.013, 9.096, 7.342], [1.56, 6.364, 7.334], [-3.146, 9.061, 7.334], [-1.565, 11.813, 7.335], [0.002, 3.629, 7.363], [3.146, 3.61, 7.362], [1.542, 0.907, 7.353], [3.131, 5.44, 7.959], [-3.157, 10.893, 7.935], [-3.123, 5.465, 7.996], [-0.005, 5.442, 8.024], [-1.579, 13.612, 8.049], [-1.556, 8.187, 8.024], [-4.724, 8.177, 8.03], [1.575, 2.714, 8.128], [-3.167, 10.907, 9.772], [3.078, 5.438, 9.816], [-3.06, 5.447, 9.861], [0.028, 5.378, 9.912], [-1.506, 8.263, 9.895], [1.574, 2.712, 9.958], [-1.611, 13.589, 9.966], [-0.071, 10.945, 9.924], [3.043, 3.609, 10.477], [0.045, 3.504, 10.436], [1.559, 1.0, 10.498], [1.576, 6.367, 10.464], [-1.655, 11.779, 10.519], [-3.163, 9.13, 10.534], [0.091, 9.083, 10.589], [-1.519, 6.411, 10.609], [-3.138, 7.424, 12.088], [0.263, 7.113, 12.213], [-0.563, 2.135, 12.351], [-3.126, 11.121, 12.419], [-5.547, 11.348, 14.565], [-1.842, 8.633, 14.54], [1.78, 5.863, 14.583], [2.428, 2.962, 14.839], [-1.225, 5.574, 14.854], [-4.89, 8.432, 14.872], [-6.278, 10.364, 16.691], [-2.609, 7.643, 16.676], [1.044, 4.902, 16.711], [-3.249, 10.653, 16.637], [0.414, 7.914, 16.586], [-0.649, 2.467, 16.633], [-5.432, 11.489, 18.672], [-1.77, 8.778, 18.676], [1.881, 6.063, 18.666], [2.512, 3.008, 18.663], [-4.811, 8.46, 18.679], [-1.174, 5.763, 18.679], [-6.268, 10.348, 20.629], [-2.597, 7.674, 20.703], [1.037, 4.924, 20.63], [-3.214, 10.66, 20.678], [0.436, 7.989, 20.664], [-0.614, 2.507, 20.572], [-5.446, 11.486, 22.623], [-1.742, 8.799, 22.727], [1.902, 6.096, 22.563], [2.536, 2.987, 22.519], [-4.802, 8.489, 22.722], [-1.161, 5.809, 22.654]]}, "structure_relaxed_in_r2scan": {"lattice_angstrom": [[4.718, 2.724, 0.0], [-6.291, 10.896, 0.0], [-0.319, -4.715, 37.478]], "species": ["Si", "Ca", "Si", "Si", "Ca", "Ca", "Si", "Si", "N", "Si", "Ca", "N", "Ca", "N", "N", "Ca", "Ca", "Ga", "Ga", "N", "Ga", "N", "N", "N", "N", "Ga", "N", "N", "N", "Ga", "Ga", "Ga", "Ga", "Al", "Al", "Al", "Al", "Al", "Al", "Al", "Al", "N", "N", "N", "N", "N", "N", "N", "N", "Ga", "Ga", "Ga", "Ga", "Ga", "Ga", "Ga", "Ga", "N", "N", "N", "N", "N", "N", "N", "N", "Al", "Al", "Al", "Al", "Al", "Al", "Al", "Al", "N", "N", "N", "N", "N", "N", "N", "N", "Ga", "Ga", "Ga", "Ga", "Ga", "Ga", "Ga", "Ga", "N", "N", "N", "N", "N", "N", "N", "N", "Al", "Al", "Al", "Al", "Al", "Al", "Al", "Al", "N", "N", "N", "N", "N", "N", "N", "N", "Ga", "Ga", "Ga", "Ga", "Ga", "Ga", "Ga", "Ga", "N", "N", "N", "N", "N", "N", "N", "N", "Al", "Al", "Al", "Al", "Al", "Si", "Al", "Al", "N", "N", "N", "N", "N", "N", "N", "N", "Ca", "Ca", "Ca", "Ca", "Si", "Si", "Si", "Ca", "Ca", "Ca", "Si", "Si", "Si", "Ca", "Ca", "Ca", "Si", "Si", "Si", "Ca", "Ca", "Ca", "Si", "Si", "Si", "Ca", "Ca", "Ca", "Si", "Si", "Si", "Ca", "Ca", "Ca"], "cartesian_positions_angstrom": [[1.545, 9.628, -12.934], [-0.161, 7.357, -13.322], [0.419, 4.374, -12.758], [-2.17, 12.364, -12.762], [3.395, 4.694, -12.598], [-3.854, 9.814, -12.421], [-1.663, 5.189, -11.868], [4.938, 2.551, -10.554], [-1.529, 6.156, -10.224], [-2.939, 7.227, -10.488], [1.953, 2.26, -10.929], [-2.948, 8.895, -10.122], [-1.213, 10.35, -10.695], [3.889, 3.957, -10.28], [0.425, 9.103, -9.888], [0.654, 6.927, -10.525], [-0.694, 3.614, -9.657], [3.268, 3.718, -8.366], [-3.114, 9.075, -8.17], [1.564, 2.768, -8.789], [0.099, 9.065, -8.003], [-3.127, 10.943, -7.41], [0.073, 5.323, -7.253], [-1.394, 2.67, -7.325], [-1.523, 8.133, -7.395], [-4.694, 11.908, -7.929], [1.628, 8.146, -7.24], [4.717, 2.816, -7.347], [-4.708, 8.22, -7.39], [-1.54, 11.935, -8.115], [-1.508, 6.245, -7.932], [0.519, 3.382, -7.231], [1.657, 6.281, -8.032], [0.008, 10.914, -5.463], [-3.121, 10.89, -5.452], [1.586, 8.169, -5.379], [-1.561, 8.174, -5.454], [3.133, 5.412, -5.416], [-0.002, 5.458, -5.352], [-0.01, 0.009, -5.434], [1.564, 2.711, -5.211], [-1.569, 11.812, -4.85], [-4.705, 11.765, -4.806], [0.0, 9.094, -4.838], [-3.132, 9.083, -4.857], [1.581, 6.343, -4.808], [-1.565, 6.375, -4.81], [3.159, 3.62, -4.783], [-0.058, 3.645, -4.73], [-1.573, 11.804, -2.846], [-4.718, 11.804, -2.846], [0.0, 9.08, -2.846], [-3.145, 9.08, -2.846], [1.573, 6.356, -2.846], [-1.573, 6.356, -2.846], [3.145, 3.632, -2.846], [0.0, 3.632, -2.846], [0.0, 10.896, -2.178], [-3.145, 10.896, -2.178], [1.573, 8.172, -2.178], [-1.573, 8.172, -2.178], [3.145, 5.448, -2.178], [0.0, 5.448, -2.178], [0.0, 0.0, -2.178], [1.573, 2.724, -2.178], [0.0, 10.896, -0.286], [-3.145, 10.896, -0.286], [1.573, 8.172, -0.286], [-1.573, 8.172, -0.286], [3.145, 5.448, -0.286], [0.0, 5.448, -0.286], [0.0, 0.0, -0.286], [1.573, 2.724, -0.286], [-1.573, 11.804, 0.286], [-4.718, 11.804, 0.286], [0.0, 9.08, 0.286], [-3.145, 9.08, 0.286], [1.573, 6.356, 0.286], [-1.573, 6.356, 0.286], [3.145, 3.632, 0.286], [0.0, 3.632, 0.286], [-1.573, 11.804, 2.252], [-4.718, 11.804, 2.252], [0.0, 9.08, 2.252], [-3.145, 9.08, 2.252], [1.573, 6.356, 2.252], [-1.573, 6.356, 2.252], [3.145, 3.632, 2.252], [0.0, 3.632, 2.252], [0.0, 10.896, 2.919], [-3.145, 10.896, 2.919], [1.573, 8.172, 2.919], [-1.573, 8.172, 2.919], [3.145, 5.448, 2.919], [0.0, 5.448, 2.919], [0.0, 0.0, 2.919], [1.573, 2.724, 2.919], [0.0, 10.896, 4.808], [-3.148, 10.897, 4.82], [1.575, 8.175, 4.812], [-1.569, 8.174, 4.809], [3.144, 5.445, 4.823], [0.001, 5.447, 4.812], [-0.005, -0.0, 4.813], [1.57, 2.723, 4.806], [-1.57, 11.806, 5.378], [-4.729, 11.812, 5.392], [0.002, 9.083, 5.384], [-3.145, 9.074, 5.378], [1.568, 6.359, 5.377], [-1.568, 6.361, 5.382], [3.136, 3.621, 5.395], [0.008, 3.627, 5.395], [-1.555, 6.37, 7.342], [0.012, 9.096, 7.346], [1.558, 6.362, 7.338], [-3.147, 9.063, 7.338], [-1.567, 11.812, 7.34], [0.0, 3.626, 7.361], [3.145, 3.612, 7.363], [1.542, 0.908, 7.355], [3.131, 5.441, 7.945], [-3.16, 10.892, 7.927], [-3.125, 5.463, 7.98], [-0.007, 5.438, 8.007], [-1.58, 13.612, 8.027], [-1.557, 8.188, 8.012], [-4.722, 8.177, 8.017], [1.573, 2.716, 8.103], [-3.171, 10.911, 9.778], [3.075, 5.432, 9.815], [-3.066, 5.445, 9.862], [0.022, 5.381, 9.91], [-1.506, 8.253, 9.903], [1.563, 2.702, 9.947], [-1.622, 13.591, 9.962], [-0.067, 10.942, 9.927], [3.025, 3.603, 10.441], [0.042, 3.501, 10.414], [1.553, 0.995, 10.467], [1.572, 6.364, 10.437], [-1.655, 11.779, 10.485], [-3.161, 9.127, 10.522], [0.096, 9.083, 10.559], [-1.52, 6.405, 10.581], [-3.144, 7.408, 12.106], [0.273, 7.075, 12.253], [-0.556, 2.114, 12.369], [-3.096, 11.03, 12.461], [-5.512, 11.324, 14.539], [-1.807, 8.614, 14.503], [1.83, 5.841, 14.573], [2.475, 2.942, 14.862], [-1.184, 5.56, 14.92], [-4.842, 8.427, 14.921], [-6.222, 10.38, 16.701], [-2.531, 7.655, 16.696], [1.106, 4.909, 16.732], [-3.189, 10.67, 16.663], [0.476, 7.932, 16.603], [-0.589, 2.479, 16.646], [-5.384, 11.507, 18.675], [-1.714, 8.801, 18.695], [1.933, 6.084, 18.674], [2.572, 3.027, 18.695], [-4.748, 8.476, 18.707], [-1.111, 5.778, 18.711], [-6.189, 10.372, 20.636], [-2.514, 7.701, 20.718], [1.124, 4.953, 20.656], [-3.145, 10.695, 20.702], [0.511, 8.02, 20.697], [-0.542, 2.538, 20.596], [-5.364, 11.523, 22.601], [-1.695, 8.842, 22.751], [1.953, 6.135, 22.601], [2.613, 3.01, 22.557], [-4.744, 8.522, 22.749], [-1.088, 5.831, 22.691]]}}, {"contact_face": "(111)", "contact_strains_percent": [5.7, -2.4], "area_angstrom2": 68.5, "formula": "Al32Ca21Ga32N69Si19", "electron_barrier_eV": 2.64, "hole_barrier_eV": 1.54, "interface_energy_J_per_m2": 0.88, "rough_electron_barrier_at_the_opposite_face_eV": 1.17, "k_mesh": [4, 4, 1], "largest_force_eV_per_angstrom": 0.134, "relaxation_settled": true, "thickest_mixed_layer_angstrom": 1.2, "contact_atoms": 40, "contact_atoms_over_3.6_angstrom_from_the_semiconductors": 22, "structure_from_the_learned_potential": {"lattice_angstrom": [[-3.145, 5.448, 0.0], [-7.864, -8.172, 0.0], [-1.038, -3.53, 35.38]], "species": ["Ca", "Ca", "Si", "Si", "Si", "Si", "Ca", "Ca", "N", "Si", "N", "Si", "Ca", "Ca", "N", "N", "N", "Ca", "Ga", "Ga", "Ga", "N", "N", "N", "N", "N", "N", "N", "Ga", "N", "Ga", "Ga", "Ga", "Ga", "Al", "Al", "Al", "Al", "Al", "Al", "Al", "Al", "N", "N", "N", "N", "N", "N", "N", "N", "Ga", "Ga", "Ga", "Ga", "Ga", "Ga", "Ga", "Ga", "N", "N", "N", "N", "N", "N", "N", "N", "Al", "Al", "Al", "Al", "Al", "Al", "Al", "Al", "N", "N", "N", "N", "N", "N", "N", "N", "Ga", "Ga", "Ga", "Ga", "Ga", "Ga", "Ga", "Ga", "N", "N", "N", "N", "N", "N", "N", "N", "Al", "Al", "Al", "Al", "Al", "Al", "Al", "Al", "N", "N", "N", "N", "N", "N", "N", "N", "Ga", "Ga", "Ga", "Ga", "Ga", "Ga", "Ga", "Ga", "N", "N", "N", "N", "N", "N", "N", "N", "Al", "Al", "Al", "Al", "Al", "Al", "Al", "Al", "N", "N", "N", "N", "N", "N", "N", "N", "Ca", "Si", "Ca", "Ca", "Ca", "Si", "Si", "Si", "Si", "Ca", "Ca", "Ca", "Ca", "Si", "Si", "Si", "Si", "Ca", "Ca", "Ca", "Ca", "Si", "Si", "Si", "Si", "Ca", "Ca"], "cartesian_positions_angstrom": [[-8.699, -5.64, -13.96], [-4.544, -1.823, -13.578], [-9.625, -2.88, -13.631], [-5.386, 1.161, -13.73], [-6.723, -6.52, -12.196], [-2.15, -2.605, -12.032], [-2.902, 0.66, -11.698], [-7.879, -2.444, -10.994], [-3.862, -3.011, -11.542], [-4.239, -1.749, -10.358], [-9.747, -1.413, -10.189], [-8.206, -6.132, -10.399], [-2.987, 4.521, -10.631], [-5.796, -4.256, -10.718], [-1.49, 0.896, -9.938], [-5.944, -1.884, -9.932], [-8.273, -4.494, -9.957], [-6.019, 0.509, -10.504], [-1.606, 0.886, -8.046], [-6.227, -1.858, -7.996], [-7.922, -4.488, -8.017], [-3.126, 5.477, -7.361], [-6.339, -5.39, -7.34], [-4.759, 2.714, -7.274], [-4.716, -2.748, -7.214], [-6.296, -0.055, -7.262], [-7.899, -2.664, -7.393], [-3.079, -0.058, -7.273], [-9.437, -1.702, -8.054], [-9.414, -5.5, -7.259], [-3.207, -1.88, -8.101], [-3.136, 3.614, -7.43], [-4.682, -4.513, -8.096], [-4.692, 0.845, -7.46], [-7.871, -2.705, -5.436], [-6.338, -0.04, -5.349], [-4.765, 2.727, -5.314], [-6.291, -5.417, -5.425], [-4.73, -2.737, -5.366], [-3.094, -0.04, -5.352], [-9.385, -5.471, -5.349], [0.026, 0.06, -5.386], [-9.429, -1.792, -4.846], [-4.723, -4.549, -4.808], [-3.152, -1.823, -4.788], [-7.863, -4.518, -4.837], [-6.307, -1.834, -4.813], [-4.708, 0.889, -4.88], [-3.145, 3.641, -4.907], [-1.556, 0.899, -4.811], [-9.436, -1.816, -2.846], [-4.718, -4.54, -2.846], [-3.145, -1.816, -2.846], [-7.864, -4.54, -2.846], [-6.291, -1.816, -2.846], [-4.718, 0.908, -2.846], [-3.145, 3.632, -2.846], [-1.573, 0.908, -2.846], [-7.864, -2.724, -2.178], [-6.291, 0.0, -2.178], [-4.718, 2.724, -2.178], [-6.291, -5.448, -2.178], [-4.718, -2.724, -2.178], [-3.145, 0.0, -2.178], [-9.436, -5.448, -2.178], [0.0, 0.0, -2.178], [-7.864, -2.724, -0.286], [-6.291, 0.0, -0.286], [-4.718, 2.724, -0.286], [-6.291, -5.448, -0.286], [-4.718, -2.724, -0.286], [-3.145, 0.0, -0.286], [-9.436, -5.448, -0.286], [0.0, 0.0, -0.286], [-9.436, -1.816, 0.286], [-4.718, -4.54, 0.286], [-3.145, -1.816, 0.286], [-7.864, -4.54, 0.286], [-6.291, -1.816, 0.286], [-4.718, 0.908, 0.286], [-3.145, 3.632, 0.286], [-1.573, 0.908, 0.286], [-9.436, -1.816, 2.252], [-4.718, -4.54, 2.252], [-3.145, -1.816, 2.252], [-7.864, -4.54, 2.252], [-6.291, -1.816, 2.252], [-4.718, 0.908, 2.252], [-3.145, 3.632, 2.252], [-1.573, 0.908, 2.252], [-7.864, -2.724, 2.919], [-6.291, 0.0, 2.919], [-4.718, 2.724, 2.919], [-6.291, -5.448, 2.919], [-4.718, -2.724, 2.919], [-3.145, 0.0, 2.919], [-9.436, -5.448, 2.919], [0.0, 0.0, 2.919], [-7.858, -2.724, 4.808], [-6.29, 0.003, 4.818], [-4.718, 2.725, 4.814], [-6.29, -5.446, 4.811], [-4.713, -2.723, 4.813], [-3.144, -0.0, 4.824], [-9.439, -5.45, 4.818], [-0.001, -0.002, 4.814], [-9.434, -1.819, 5.378], [-4.723, -4.537, 5.384], [-3.142, -1.82, 5.396], [-7.866, -4.539, 5.38], [-6.288, -1.819, 5.381], [-4.719, 0.914, 5.388], [-3.149, 3.632, 5.396], [-1.568, 0.907, 5.396], [-9.428, -1.825, 7.328], [-4.724, 0.925, 7.356], [-6.273, -1.82, 7.34], [-7.877, -4.538, 7.334], [-4.73, -4.527, 7.346], [-3.159, 3.629, 7.364], [-1.567, 0.904, 7.366], [-3.129, -1.822, 7.368], [-3.155, 0.002, 7.985], [-6.308, -0.003, 7.967], [-6.31, -5.46, 7.987], [-7.855, -2.722, 8.007], [-4.708, -2.718, 8.028], [-9.441, -5.44, 8.004], [-4.709, 2.727, 8.076], [-10.985, -2.723, 8.032], [-3.212, 0.038, 9.869], [-6.349, 0.006, 9.838], [-6.314, -5.421, 9.856], [-7.79, -2.738, 9.888], [-1.576, 2.69, 9.883], [-0.008, -0.006, 9.92], [-4.656, -2.684, 9.948], [-4.708, 2.676, 10.027], [-3.104, -1.76, 10.548], [-1.591, 0.895, 10.449], [-4.765, -4.539, 10.473], [-4.785, 0.854, 10.509], [-7.872, -4.53, 10.547], [-6.264, -1.815, 10.554], [-9.37, -1.815, 10.538], [-3.127, 3.66, 10.637], [-1.763, -0.603, 12.22], [-8.942, -1.568, 12.256], [-6.187, -3.809, 12.254], [-5.605, -0.301, 12.471], [-9.472, -4.564, 12.517], [-7.709, -6.693, 13.486], [-3.513, -2.723, 13.392], [-3.471, -0.986, 14.95], [-7.414, -4.999, 15.125], [-8.34, -2.052, 15.115], [-4.344, 1.977, 15.176], [-0.82, 0.35, 15.939], [-4.734, -3.788, 15.848], [-5.681, -0.687, 16.008], [-1.78, 3.404, 16.107], [-5.48, 0.962, 17.812], [-9.41, -3.095, 17.895], [-7.23, -5.496, 18.143], [-3.283, -1.451, 17.982], [-2.838, 2.342, 18.752], [-6.736, -1.804, 18.64], [-4.543, -4.249, 18.87], [-0.615, -0.027, 18.961], [-4.288, -2.57, 20.59], [-8.308, -6.531, 20.846], [-9.222, -3.54, 20.998], [-5.351, 0.494, 20.819]]}, "structure_relaxed_in_r2scan": {"lattice_angstrom": [[-3.145, 5.448, 0.0], [-7.864, -8.172, 0.0], [-1.134, -3.642, 35.42]], "species": ["Ca", "Ca", "Si", "Si", "Si", "Si", "Ca", "Ca", "N", "Si", "N", "Si", "Ca", "Ca", "N", "N", "N", "Ca", "Ga", "Ga", "Ga", "N", "N", "N", "N", "N", "N", "N", "Ga", "N", "Ga", "Ga", "Ga", "Ga", "Al", "Al", "Al", "Al", "Al", "Al", "Al", "Al", "N", "N", "N", "N", "N", "N", "N", "N", "Ga", "Ga", "Ga", "Ga", "Ga", "Ga", "Ga", "Ga", "N", "N", "N", "N", "N", "N", "N", "N", "Al", "Al", "Al", "Al", "Al", "Al", "Al", "Al", "N", "N", "N", "N", "N", "N", "N", "N", "Ga", "Ga", "Ga", "Ga", "Ga", "Ga", "Ga", "Ga", "N", "N", "N", "N", "N", "N", "N", "N", "Al", "Al", "Al", "Al", "Al", "Al", "Al", "Al", "N", "N", "N", "N", "N", "N", "N", "N", "Ga", "Ga", "Ga", "Ga", "Ga", "Ga", "Ga", "Ga", "N", "N", "N", "N", "N", "N", "N", "N", "Al", "Al", "Al", "Al", "Al", "Al", "Al", "Al", "N", "N", "N", "N", "N", "N", "N", "N", "Ca", "Si", "Ca", "Ca", "Ca", "Si", "Si", "Si", "Si", "Ca", "Ca", "Ca", "Ca", "Si", "Si", "Si", "Si", "Ca", "Ca", "Ca", "Ca", "Si", "Si", "Si", "Si", "Ca", "Ca"], "cartesian_positions_angstrom": [[-8.718, -5.645, -13.923], [-4.573, -1.799, -13.496], [-9.633, -2.844, -13.609], [-5.386, 1.154, -13.651], [-6.697, -6.502, -12.161], [-2.189, -2.594, -11.979], [-3.033, 0.714, -11.512], [-7.913, -2.497, -10.938], [-3.898, -2.986, -11.491], [-4.262, -1.76, -10.259], [-9.754, -1.45, -10.114], [-8.19, -6.147, -10.351], [-3.08, 4.53, -10.536], [-5.802, -4.255, -10.629], [-1.474, 0.882, -9.911], [-5.977, -1.944, -9.905], [-8.27, -4.515, -9.907], [-6.101, 0.405, -10.632], [-1.627, 0.872, -8.003], [-6.22, -1.841, -7.961], [-7.92, -4.49, -7.973], [-3.121, 5.466, -7.343], [-6.335, -5.393, -7.313], [-4.772, 2.702, -7.262], [-4.716, -2.766, -7.202], [-6.227, -0.037, -7.263], [-7.9, -2.665, -7.363], [-3.12, -0.04, -7.276], [-9.437, -1.704, -8.023], [-9.416, -5.5, -7.239], [-3.205, -1.862, -8.04], [-3.158, 3.592, -7.397], [-4.618, -4.547, -8.073], [-4.666, 0.883, -8.022], [-7.867, -2.698, -5.422], [-6.283, -0.014, -5.391], [-4.783, 2.691, -5.346], [-6.279, -5.415, -5.418], [-4.728, -2.74, -5.364], [-3.153, -0.02, -5.394], [-9.392, -5.475, -5.338], [0.012, 0.051, -5.379], [-9.436, -1.794, -4.83], [-4.709, -4.555, -4.801], [-3.158, -1.818, -4.785], [-7.862, -4.517, -4.822], [-6.305, -1.826, -4.805], [-4.712, 0.897, -4.799], [-3.149, 3.636, -4.884], [-1.57, 0.895, -4.805], [-9.436, -1.816, -2.846], [-4.718, -4.54, -2.846], [-3.145, -1.816, -2.846], [-7.864, -4.54, -2.846], [-6.291, -1.816, -2.846], [-4.718, 0.908, -2.846], [-3.145, 3.632, -2.846], [-1.573, 0.908, -2.846], [-7.864, -2.724, -2.178], [-6.291, 0.0, -2.178], [-4.718, 2.724, -2.178], [-6.291, -5.448, -2.178], [-4.718, -2.724, -2.178], [-3.145, 0.0, -2.178], [-9.436, -5.448, -2.178], [0.0, 0.0, -2.178], [-7.864, -2.724, -0.286], [-6.291, 0.0, -0.286], [-4.718, 2.724, -0.286], [-6.291, -5.448, -0.286], [-4.718, -2.724, -0.286], [-3.145, 0.0, -0.286], [-9.436, -5.448, -0.286], [0.0, 0.0, -0.286], [-9.436, -1.816, 0.286], [-4.718, -4.54, 0.286], [-3.145, -1.816, 0.286], [-7.864, -4.54, 0.286], [-6.291, -1.816, 0.286], [-4.718, 0.908, 0.286], [-3.145, 3.632, 0.286], [-1.573, 0.908, 0.286], [-9.436, -1.816, 2.252], [-4.718, -4.54, 2.252], [-3.145, -1.816, 2.252], [-7.864, -4.54, 2.252], [-6.291, -1.816, 2.252], [-4.718, 0.908, 2.252], [-3.145, 3.632, 2.252], [-1.573, 0.908, 2.252], [-7.864, -2.724, 2.919], [-6.291, 0.0, 2.919], [-4.718, 2.724, 2.919], [-6.291, -5.448, 2.919], [-4.718, -2.724, 2.919], [-3.145, 0.0, 2.919], [-9.436, -5.448, 2.919], [0.0, 0.0, 2.919], [-7.862, -2.725, 4.814], [-6.293, 0.002, 4.821], [-4.72, 2.727, 4.817], [-6.293, -5.448, 4.816], [-4.715, -2.723, 4.817], [-3.144, -0.001, 4.827], [-9.439, -5.449, 4.822], [-0.001, -0.002, 4.818], [-9.435, -1.819, 5.384], [-4.728, -4.539, 5.38], [-3.143, -1.82, 5.388], [-7.866, -4.539, 5.385], [-6.292, -1.821, 5.376], [-4.721, 0.913, 5.372], [-3.147, 3.634, 5.392], [-1.566, 0.908, 5.39], [-9.429, -1.826, 7.345], [-4.724, 0.923, 7.34], [-6.277, -1.825, 7.342], [-7.872, -4.537, 7.348], [-4.734, -4.526, 7.349], [-3.156, 3.633, 7.366], [-1.564, 0.903, 7.367], [-3.132, -1.82, 7.372], [-3.154, 0.01, 7.962], [-6.308, -0.004, 7.947], [-6.307, -5.461, 8.002], [-7.856, -2.723, 8.019], [-4.712, -2.719, 8.016], [-9.439, -5.441, 8.0], [-4.706, 2.721, 8.042], [-10.987, -2.722, 8.04], [-3.217, 0.034, 9.856], [-6.346, 0.002, 9.816], [-6.304, -5.427, 9.884], [-7.799, -2.741, 9.914], [-1.583, 2.682, 9.881], [-0.017, -0.004, 9.944], [-4.652, -2.68, 9.948], [-4.724, 2.67, 9.992], [-3.1, -1.754, 10.471], [-1.603, 0.894, 10.463], [-4.751, -4.535, 10.476], [-4.792, 0.85, 10.489], [-7.876, -4.541, 10.562], [-6.265, -1.814, 10.549], [-9.378, -1.817, 10.566], [-3.138, 3.649, 10.63], [-1.814, -0.726, 12.191], [-8.948, -1.554, 12.302], [-6.177, -3.808, 12.274], [-5.752, -0.225, 12.46], [-9.495, -4.658, 12.516], [-7.77, -6.861, 13.533], [-3.576, -2.761, 13.566], [-3.595, -1.109, 15.177], [-7.542, -5.108, 15.132], [-8.411, -2.148, 15.158], [-4.446, 1.934, 15.33], [-0.95, 0.267, 16.012], [-4.852, -3.88, 15.959], [-5.796, -0.736, 16.117], [-1.866, 3.355, 16.179], [-5.598, 0.893, 17.939], [-9.52, -3.153, 17.98], [-7.322, -5.566, 18.237], [-3.401, -1.495, 18.151], [-2.95, 2.275, 18.829], [-6.863, -1.874, 18.761], [-4.65, -4.306, 18.987], [-0.713, -0.102, 19.043], [-4.395, -2.659, 20.723], [-8.425, -6.628, 20.944], [-9.314, -3.602, 21.083], [-5.459, 0.407, 20.965]]}}], "notes_on_the_results": {"notes": ["in cell 2 one or more of the contact's atoms have at least four N neighbours, as in their nitride, which the mixed layer's thickness can miss; the barrier is that of this reacted interface", "the search could add or remove atoms at the chemical potentials given, as if from a reservoir, and the interface energy includes what that gained; had the two crystals been their only source, with pure elements left over or the alloy's proportions shifted, the same cells would give 1.39 J/m², or less if those elements reacted in turn"]}, "run_times": ["structure search with the learned potential PET-MAD, 3 runs (170 to 179 atoms): 605 to 949 s each on 16 vCPUs (AMD EPYC, Intel Xeon).", "r²SCAN relaxation in our DFT code, 3 runs (170 to 179 atoms): 218 to 606 s each on 16 vCPUs (AMD EPYC, Intel Xeon).", "r²SCAN single point in our DFT code (170 atoms): 892 s on 16 vCPUs (AMD EPYC).", "r²SCAN single point in our DFT code, 2 runs (173 to 179 atoms): 120 to 174 s each on 16 vCPUs (AMD EPYC, Intel Xeon)."]}